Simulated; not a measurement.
{"formula": "ZrRhPdZn", "space_group": "F-43m", "property": "orbital make-up of the electronic states", "method": {"name": "r²SCAN, with Löwdin's projections of the states", "program": "our DFT code", "known_error": "In our tests on 61 crystals, our DFT code and VASP agreed within 0.05 eV on a centre and 1 point on a share nine times in ten, but another choice of orbitals often changes a share by 10 to 60% of itself, and typically moves a centre by 0.1 eV, or by 0.3 for an early metal's d and 0.7 for a metal's p."}, "notes": ["Our DFT code projects the states on free atoms' orbitals, made orthogonal by Löwdin's method, and our own script averages over energy, so counts and shares are approximate.", "A shell's centre is the mean energy of the middle 80% of its filled states, over all its element's atoms, and its marks are the means around their 10% and 90% points. Its count includes its share of the bonds, so a formally empty shell has one too.", "In our tests against measurement (in arXiv:1505.05245 and arXiv:2007.11150), r²SCAN put the d states of Zn and Cd 1.6 to 3.2 eV too high.", "Energies are from the Fermi level, and states are counted down to −12 eV, or −17 for Zr 4d and Zn 3d. A shell may have gaps between its marks, so its centre is a mean and needn't be a level. Weight in a distant band can pull a mark far out, and the centre too.", "Densities of states are of both spins, and are converged to about 5%, except beside narrow peaks and in dips. Those at the Fermi level are averaged over about 0.1 eV, so beside a steep edge they take in its tail.", "The rest of the states lies in shells that aren't named, such as most elements' outer s, or in no orbital, as between the atoms. Most metals' empty p shells aren't projected on, so their neighbours' counts and shares take in part of that weight."], "structure": {"cell": {"a": 6.327}, "sites": [["Zr", "4a", 0, 0, 0], ["Rh", "4c", 0.25, 0.25, 0.25], ["Pd", "4d", 0.75, 0.75, 0.75], ["Zn", "4b", 0.5, 0.5, 0.5]], "relaxed_in": "r²SCAN", "starting_structure": "a calculated one from the Alexandria database"}, "values": {"filled_shells": {"Zr 4d": {"electrons_per_atom": 3.0, "centre_eV": -3.09, "lower_mark_eV": -5.7, "upper_mark_eV": -0.5}, "Rh 4d": {"electrons_per_atom": 8.5, "centre_eV": -2.78, "lower_mark_eV": -4.6, "upper_mark_eV": -1.6}, "Pd 4d": {"electrons_per_atom": 9.3, "centre_eV": -3.93, "lower_mark_eV": -5.2, "upper_mark_eV": -2.3}, "Zn 3d": {"electrons_per_atom": 10.0, "centre_eV": -7.33, "lower_mark_eV": -7.4, "upper_mark_eV": -6.9}}, "states_at_the_fermi_level_per_eV_per_atom": 0.63, "mean_states_per_eV_per_atom_in_ranges_from_the_fermi_level": {"−1.5 to 0 eV": 0.39, "−0.3 to 0 eV": 0.74, "0 to 0.3 eV": 0.6, "0 to 1.5 eV": 0.56}, "shares_at_the_fermi_level_percent": {"Zr 4d": 32, "Rh 4d": 22, "Pd 4d": 14, "the rest": 32}, "states_at_the_fermi_level_per_eV_per_atom_of_its_element": {"Zr 4d": 0.79, "Rh 4d": 0.54, "Pd 4d": 0.35, "Zn 3d": 0.009}}, "ground_state": {"method": "r²SCAN", "program": "our DFT code", "energy_above_hull_meV_per_atom": 56, "magnetic_order": "none"}, "notes_on_the_results": {"notes": ["Within 1.5 eV of the Fermi level the density of states, per eV and atom and averaged over about 0.1 eV, is highest (0.79) at −0.10 eV. It stays above half of that from −0.33 to +1.23 eV. Within 1.5 eV of the Fermi level it is lowest (0.14) at −0.55 eV."]}, "run_times": {"this_property": ["Our DFT code, r²SCAN single point with density of states (4 atoms, 10×10×10 k-mesh, 18×18×18 k-mesh for the density of states): 20 s on 4 vCPUs (Intel Xeon)."]}}